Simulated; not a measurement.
{"formula": "SrSeO3", "space_group": "P1", "property": "spin–orbit splittings at the band edges", "method": {"name": "r²SCAN with spin–orbit coupling", "program": "dft", "known_error": "In our tests on 11 semiconductors with no atom heavier than tellurium, r²SCAN's split-off energies were typically 5% under the measured ones (in Carrier and Wei, arXiv:cond-mat/0403409), while its gaps are usually too narrow, and its spin splittings have had only one test against measurement (Sakano et al., arXiv:1205.3005)."}, "notes": ["The bands, and so the gap, were made self-consistent with spin–orbit coupling, with no atom moved.", "Coordinates of k are in the reciprocal axes of the conventional cell.", "The remaining notes are on the crystal's structure and ground state.", "The gap in r²SCAN is typically 20 to 30% too narrow, by our tests."], "structure": {"cell": {"a": 5.666, "b": 9.453, "c": 12.168, "alpha": 111.78, "beta": 90.5, "gamma": 89.98}, "sites": [["Sr", "1a", 0, 0, 0], ["Sr", "1a", 0.0171, 0.6605, 0.1503], ["Sr", "1a", 0.0355, 0.9779, 0.4983], ["Sr", "1a", 0.4668, 0.9896, 0.7603], ["Sr", "1a", 0.4926, 0.3104, 0.0854], ["Sr", "1a", 0.5264, 0.0254, 0.2701], ["Se", "1a", 0.0111, 0.7523, 0.6544], ["Se", "1a", 0.0334, 0.3017, 0.268], ["Se", "1a", 0.4642, 0.2394, 0.5548], ["Se", "1a", 0.5195, 0.7834, 0.9842], ["Se", "1a", 0.5309, 0.7005, 0.3278], ["Se", "1a", 0.9825, 0.2705, 0.8669], ["O", "1a", 0.0755, 0.4345, 0.2086], ["O", "1a", 0.1028, 0.8334, 0.7978], ["O", "1a", 0.2128, 0.1918, 0.9179], ["O", "1a", 0.2413, 0.172, 0.1886], ["O", "1a", 0.2414, 0.7939, 0.5839], ["O", "1a", 0.2667, 0.1742, 0.4404], ["O", "1a", 0.2817, 0.8294, 0.0745], ["O", "1a", 0.3022, 0.8166, 0.3244], ["O", "1a", 0.3763, 0.1362, 0.6359], ["O", "1a", 0.5442, 0.5837, 0.1825], ["O", "1a", 0.5401, 0.9404, 0.948], ["O", "1a", 0.7098, 0.1492, 0.4838], ["O", "1a", 0.7496, 0.8289, 0.0835], ["O", "1a", 0.7565, 0.1852, 0.9123], ["O", "1a", 0.7666, 0.8153, 0.3323], ["O", "1a", 0.785, 0.2046, 0.1957], ["O", "1a", 0.8158, 0.8837, 0.6425], ["O", "1a", 0.9756, 0.4505, 0.9619]], "relaxed_in": "r²SCAN", "starting_structure": "a calculated one from the Alexandria database"}, "values": {"r²SCAN_gap_without_the_coupling_eV": 4.8, "r²SCAN_gap_with_the_coupling_eV": 4.8, "valence_top_at": "near k = (−0.17, 0.08, 0.29)", "conduction_bottom_at": "zone-boundary point k = (0.5, 0.5, −0.5)", "valence_spin_splitting_meV": 3, "conduction_spin_splitting_meV": 0, "conduction_spin_splitting_coefficient_α_eV_Å": "under 0.05"}, "ground_state": {"method": "r²SCAN", "program": "dft", "energy_above_hull_meV_per_atom": 35, "magnetic_order": "none"}, "notes_on_the_results": {"notes": ["Without the coupling, neither edge is a threefold level that lies clear of the other bands, so no split-off energy is given.", "Spins at the valence edge: the band's two branches lie 2.7 meV apart. The edge is a valley away from the k-points at which time reversal makes them meet, so it has no linear coefficient.", "Spins at the conduction edge: the band's two branches lie within 1 meV of each other. Near the zone-boundary point k = (0.5, 0.5, −0.5) they have no splitting that is linear in k, or one with a coefficient under 0.05 eV Å. The fit gives about 0.039, which is too small to be resolved here.", "The remaining notes are on the crystal's structure and ground state.", "The crystal lies 35 meV per atom above another structure of this formula, a measured one (COD 2213989) in space group P2_1/m."]}, "run_times": {"this_property": ["r²SCAN+SOC single point with band energies (30 atoms, 16 k-points, with a search for the band edges over many further k-points): 7.1 min on 16 vCPUs (Intel Xeon)."]}}